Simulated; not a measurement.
{"formula": "La2SiO5", "space_group": "P2_1/c", "property": "Seebeck coefficient against doping and temperature", "of": {"carriers": "holes"}, "method": {"name": "Boltzmann equation at a constant relaxation time, on r²SCAN's bands with spin–orbit coupling", "program": "The DFT code and BoltzTraP2 26.3.1", "known_error": "In our only tests with gaps over 1 eV in r²SCAN, on three oxides and TiCoSb, whose gaps reach 2.2 eV, it fell short of all 14 measured coefficients, typically by a third. Our checks add no k-points between the lines that a note describes, so a value can occasionally be off by several times what they show, above all where many bands cross near an edge, as in a supercell."}, "notes": ["Each mass is that of one parabolic band with as many holes and the same conductivity or Seebeck coefficient.", "While one sign of carrier conducts, the coefficient depends on how the relaxation time changes with energy, and not on its length. The second set of values has scattering in proportion to the density of states, which in doped crystals missed measurements by more, nearly always falling short, and sometimes had the wrong sign.", "Doping only moves the Fermi level in the static crystal's bands, which is crude at 10²¹ per cm³. Phonon drag and polarons are left out, and whether the crystal can be so doped or so heated isn't calculated.", "The remaining notes are on the crystal's structure and ground state.", "A crystal with this formula and space group has been made, but this one began from another, predicted structure, and needn't have the same arrangement of atoms.", "The gap in r²SCAN is typically 20 to 30% too narrow, by our tests."], "caution": "Some of these results are doubtful; see the notes after them.", "values": {"net_doping_per_cm3": [1e+18, 1e+19, 1e+20, 1e+21], "seebeck_coefficient_microvolt_per_K": {"300 K": [799, 600, 402, 206], "600 K": [841, 643, 444, 244], "900 K": [862, 663, 464, 264]}, "seebeck_coefficient_with_scattering_by_density_of_states_microvolt_per_K": {"300 K": [774, 575, 378, 187], "600 K": [832, 634, 435, 237], "900 K": [856, 658, 460, 260]}, "seebeck_coefficient_by_axis_microvolt_per_K": {"best conducting": {"300 K": [799, 600, 402, 205], "600 K": [836, 638, 439, 238], "900 K": [852, 653, 455, 254]}, "second": {"300 K": [799, 601, 404, 217], "600 K": [882, 684, 486, 289], "900 K": [null, null, null, null]}, "third": {"300 K": [790, 592, 395, 208], "600 K": [903, 705, 507, 313], "900 K": [917, 718, 520, 322]}}, "conductivity_over_relaxation_time_1e18_per_ohm_m_s": {"300 K": [0.0036, 0.036, 0.36, 3.5], "600 K": [0.003, 0.03, 0.29, 2.9], "900 K": [0.0024, 0.024, 0.24, 2.3]}, "conductivity_over_relaxation_time_by_axis_1e18_per_ohm_m_s": {"best conducting": {"300 K": [0.01, 0.1, 1.0, 9.8], "600 K": [0.0081, 0.081, 0.81, 7.8], "900 K": [0.0063, 0.063, 0.62, 6.0]}, "second": {"300 K": [0.00042, 0.0042, 0.042, 0.4], "600 K": [0.00041, 0.0041, 0.041, 0.41], "900 K": [null, null, null, null]}, "third": {"300 K": [0.00037, 0.0037, 0.036, 0.34], "600 K": [0.00037, 0.0037, 0.037, 0.37], "900 K": [0.00041, 0.0041, 0.041, 0.41]}}, "fermi_level_below_the_valence_band_top_eV": {"300 K": [-0.18, -0.12, -0.06, 0.01], "600 K": [-0.41, -0.29, -0.17, -0.05], "900 K": [-0.65, -0.48, -0.3, -0.11]}, "conductivity_mass_in_electron_masses": {"300 K": [7.8, 7.8, 7.9, 8.0], "600 K": [9.5, 9.5, 9.6, 9.8], "900 K": [12, 12, 12, 12]}, "seebeck_mass_in_electron_masses": {"300 K": [11, 11, 11, 10], "600 K": [7.4, 7.4, 7.3, 7.0], "900 K": [5.8, 5.8, 5.7, 5.5]}, "highest_power_factor_over_relaxation_time_1e10_W_per_m_K2_s": {"300 K": 15, "600 K": 17, "900 K": 16}, "doping_at_that_power_factor_per_cm3": {"300 K": 1e+21, "600 K": 1e+21, "900 K": 1e+21}, "seebeck_coefficient_at_that_power_factor_microvolt_per_K": {"300 K": 206, "600 K": 244, "900 K": 264}, "gap_of_these_bands_eV": 4.98}, "structure": {"cell": {"a": 4.28, "b": 10.501, "c": 10.494, "beta": 90.72}, "sites": [["La", "4e", 0.2398, 0.0626, 0.139], ["La", "4e", 0.2447, 0.7081, 0.0787], ["Si", "4e", 0.3325, 0.1359, 0.7004], ["O", "4e", 0.2322, 0.2476, 0.2987], ["O", "4e", 0.2336, 0.5137, 0.2216], ["O", "4e", 0.2471, 0.5973, 0.4821], ["O", "4e", 0.2617, 0.1863, 0.5557], ["O", "4e", 0.2928, 0.6339, 0.7675]], "relaxed_in": "r²SCAN", "starting_structure": "a calculated one from the Alexandria database"}, "ground_state": {"method": "r²SCAN", "program": "dft", "energy_above_hull_meV_per_atom": 66, "magnetic_order": "none"}, "notes_on_the_results": {"notes": ["The holes are so heavy that they may hop rather than move in bands, which the calculation assumes.", "The bands have a gap of 4.98 eV, against a gap of 4.98 eV without spin–orbit coupling. r²SCAN puts empty f bands too low and filled ones too high, so these results would be unreliable if the narrow f bands of La lay near a band edge, which this calculation doesn't tell.", "Within 0.3 eV of their top, the valence bands have maxima at the zone-boundary point k = (0.5, 0, 0) (one valley), at the zone-boundary point k = (0.5, 0, −0.5) (one valley, 0.01 eV lower), at the zone-boundary point k = (0.5, 0.5, −0.5) (one valley, shared by 2 bands, 0.03 eV lower), at a point near k = (0.04, 0, 0.33) (2 valleys, 0.05 eV lower) and further off at other points. Here k is in the reciprocal axes of the conventional cell. Valleys with a barrier of under 15 meV between them count as one. Where two bands cross, the interpolation can make the crossing look like a valley.", "The sums count the calculated bands' states within 1.2 eV of the band edges, with BoltzTraP2's limit on the Fermi function's argument (fd._FD_XMAX) set to 60. For the second set, our script finds the mean squared velocity at each energy in bins of 0.005 meV, on up to eight randomly shifted k-meshes.", "BoltzTraP2 interpolated the bands from 280 k-points that symmetry leaves distinct, and misses further points near the edges by about 2 meV. The crystal's lattice planes lie up to 10.5 Å apart, so each k-point near a band edge was put on a line of 12 across the zone, at right angles to those planes. As a check, the sums were repeated with lines of half as many, and with a Fourier series that is smoother from one line to the next, each time with other random shifts. That changes the given tables of Seebeck coefficients and conductivities by 4% or less, with a coefficient's size taken as at least 86 μV/K and at most 500. Any that it changes by over 5%, or doesn't give, is null, as is an axis's coefficient wherever its conductivity is. So is any mass or power factor that rests on one, or itself changes by over 10%, or whose best doping isn't settled.", "The values without an axis are for grains of all orientations side by side. In so low a symmetry the axes are the conductivity's principal ones, which are found anew at each doping and temperature. It can conduct under 5% as well along the second and along the third as it does at best, so the coefficient there is of little use.", "The highest power factor is sought among the dopings of 10¹⁷ to 10²¹ per cm³ that give the coefficient the carriers' own sign, and leave the Fermi level within 0.5 eV of the gap. At 300, 600 and 900 K it is still rising at one of those limits.", "The remaining notes are on the crystal's structure and ground state.", "The crystal lies 66 meV per atom above another structure of this formula, one from the Materials Project in space group P2_1/c too but with its atoms arranged differently."]}, "run_times": {"this_property": ["r²SCAN+SOC single point with band energies, 2 runs (32 atoms, 24 k-points): 72 s (bands at 30 k-points) and 3.2 min (bands at 119 k-points) on 16 vCPUs (Intel Xeon).", "r²SCAN+SOC single point with band energies, 2 runs (32 atoms, 24 k-points): 4.1 min (bands at 85 k-points) and 4.8 min (bands at 84 k-points) on 16 vCPUs (Intel Xeon).", "BoltzTraP2, band interpolation and Boltzmann transport, 3 runs (32 atoms, 55 bands): from 35 s to 41 s (both of those: 280 irreducible k-points) on 4 vCPUs (AMD EPYC), summing to 1.9 min.", "BoltzTraP2, band interpolation and search for valleys (32 atoms, 55 bands, 117 irreducible k-points): 2 s on 4 vCPUs (AMD EPYC).", "Together these used 3.7 vCPU-hours."]}}